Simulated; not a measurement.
{"material": "amorphous As₃₁Se₆₉", "nominal_atomic_percent": {"As": 31.0, "Se": 69.0}, "how_its_cells_were_made": "A learned potential (a NEP) cooled 6 melts of about 100 atoms (starting temperature 1200 K) at 0.7 K/ps, under 0.3 GPa, and another, PET-MAD, annealed them. VASP, in r²SCAN+rVV10 without spin, then relaxed each glass's atoms and volume at 0 K. The melts were cooled under a load, which was chosen to bring six trial glasses near their measured densities. So fast a quench leaves more disorder than a real glass has, and the composition may really crystallise or unmix.", "cell": "Number 1 of 6. One cell's values scatter about the glass's.", "atoms_in_the_cell": {"As": 30, "Se": 67}, "structure": {"method": "A learned potential's quench, last relaxed in r²SCAN+rVV10 by our DFT code.", "cubic_cell_side_angstrom": 14.205, "positions_angstrom": {"As": [[2.55, 11.8, 4.46], [0.18, 11.9, 12.72], [6.62, 10.65, 0.24], [4.13, 7.67, 11.65], [9.92, 6.75, 10.46], [3.34, 12.16, 10.65], [12.26, 4.38, 10.02], [5.86, 10.42, 4.64], [3.26, 3.36, 7.46], [6.06, 7.43, 3.29], [7.69, 0.2, 0.97], [9.5, 1.75, 3.73], [8.01, 1.51, 9.58], [0.32, 4.62, 1.78], [9.28, 4.56, 6.53], [11.34, 12.72, 2.95], [10.61, 13.23, 8.42], [1.96, 0.17, 7.72], [9.98, 7.5, 4.89], [14.09, 0.14, 4.27], [2.82, 4.69, 12.66], [12.54, 7.94, 13.45], [11.69, 4.66, 3.53], [3.39, 3.23, 1.51], [13.42, 0.9, 9.97], [10.47, 10.09, 11.84], [5.93, 10.32, 9.65], [2.56, 14.1, 13.65], [6.26, 3.15, 3.09], [2.0, 7.08, 8.85]], "Se": [[4.57, 4.63, 4.23], [4.62, 2.71, 9.38], [10.09, 10.86, 8.37], [5.11, 8.76, 6.32], [11.19, 6.89, 2.8], [7.27, 1.88, 4.83], [8.19, 5.15, 13.18], [14.2, 9.77, 1.89], [12.29, 12.98, 10.12], [8.18, 8.66, 6.61], [8.61, 13.38, 9.79], [6.48, 0.46, 13.1], [5.38, 12.58, 0.78], [7.01, 7.15, 13.73], [13.81, 4.37, 8.22], [3.13, 1.42, 6.03], [11.37, 2.15, 9.81], [11.54, 9.51, 5.09], [13.6, 4.03, 12.05], [0.49, 9.03, 13.95], [1.77, 9.31, 7.96], [5.08, 8.06, 9.47], [1.47, 3.29, 11.23], [10.94, 9.6, 14.15], [5.86, 0.78, 8.77], [2.36, 11.69, 13.79], [12.48, 0.61, 2.49], [5.81, 6.06, 1.26], [11.2, 6.04, 6.41], [4.78, 12.5, 5.15], [4.21, 2.89, 13.48], [8.4, 5.39, 4.5], [1.04, 11.64, 10.4], [8.59, 8.61, 11.27], [4.61, 1.44, 2.53], [12.26, 4.09, 1.2], [8.23, 8.46, 2.53], [11.88, 9.7, 7.38], [1.3, 12.39, 6.46], [13.95, 6.73, 8.15], [7.78, 5.92, 7.86], [8.25, 11.67, 12.89], [12.39, 8.59, 11.13], [1.82, 13.55, 2.98], [8.02, 5.27, 10.12], [7.95, 10.86, 5.88], [4.86, 10.73, 11.82], [7.63, 2.19, 11.85], [3.5, 0.19, 11.4], [9.17, 2.19, 1.38], [9.53, 13.09, 0.05], [7.93, 10.76, 2.27], [10.39, 5.79, 12.68], [2.75, 8.73, 5.91], [4.33, 9.03, 2.61], [0.2, 0.07, 13.17], [5.16, 4.46, 6.48], [2.7, 7.31, 1.96], [1.72, 7.66, 11.17], [9.27, 13.56, 3.96], [4.32, 11.81, 8.52], [14.04, 4.61, 4.16], [13.95, 1.14, 7.61], [12.83, 12.38, 4.85], [4.58, 5.34, 11.18], [1.14, 2.38, 1.44], [0.8, 7.87, 3.14]]}}, "density": {"method": "The volume that VASP's r²SCAN+rVV10 gave after the learned potential's quench.", "known_error": "It was about 4% under the measured density in 32 chalcogenide glasses and films.", "g_per_cm3": 4.37}, "thermal_conductivity": {"method": "Calculated by the harmonic theory of Allen and Feldman, in r²SCAN+rVV10 without spin, by our plane-wave PAW DFT code. That relaxed the cell's atoms again at its volume, to 0.003 eV/Å, and found its force constants by perturbation theory, at 300 eV and Γ. They were interpolated to 4×4×4 wavevectors. The long-ranged forces of the Born charges are left out in this cell, where the filled and empty levels at that k-point, which may be a defect's, lie within 0.5 eV, and the levels there are smeared by 0.05 eV. A mode's diffusivity sums its couplings to the others by the heat flux, and we gave that sum's delta function a Gaussian's standard deviation of 0.38 meV, which is four spacings of the lower half of the modes. The modes have Bose–Einstein statistics, and the structure is frozen at every temperature. Anharmonicity, the long free paths of sound waves, any electrons' heat and a film's interfaces are left out.", "known_error": "It usually reads low, and it failed its check on changes. For about 35 chalcogenide glasses and films at room temperature, it gave a median of about 0.75 of the measured value, and 0.6 to 1.15 for eight in ten. Most bulk selenides read about 0.7, as did Ge₂Sb₂Te₅, the best-measured film, while one laboratory's films and two Te-rich glasses mostly read high. It followed the changes among bulk Ge–Ga–Se glasses, but among like tellurides it did worse than assuming none. Other temperatures are unchecked, and many such glasses soften or crystallise below 600 K.", "cautions": ["Some of these results are doubtful; see the notes after them."], "at_300_k_w_per_m_k": 0.151, "along_x_y_and_z_at_300_k_w_per_m_k": [0.166, 0.156, 0.13], "by_temperature_w_per_m_k": {"100 K": 0.136, "150 K": 0.144, "200 K": 0.148, "250 K": 0.15, "300 K": 0.151, "400 K": 0.152, "500 K": 0.152, "600 K": 0.152}, "notes_on_the_results": {"cautions": ["In this cell, some interpolated modes away from Γ are imaginary, and are left out."]}}, "run_times": ["r²SCAN+rVV10 relaxation, perturbation theory and Allen–Feldman sums in our DFT code (97 atoms): 863 s on 16 vCPUs (AMD EPYC)."]}